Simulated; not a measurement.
{"formula": "Zr2Co2Ga", "space_group": "C2/c", "property": "orbital make-up of the electronic states", "method": {"name": "r²SCAN, with Löwdin's projections of the states", "program": "our DFT code", "known_error": "In our tests on 61 crystals, our DFT code and VASP agreed within 0.05 eV on a centre and 1 point on a share nine times in ten, but another choice of orbitals often changes a share by 10 to 60% of itself, and typically moves a centre by 0.1 eV, or by 0.3 for an early metal's d and 0.7 for a metal's p."}, "notes": ["Our DFT code projects the states on free atoms' orbitals, made orthogonal by Löwdin's method, and our own script averages over energy, so counts and shares are approximate.", "A shell's centre is the mean energy of the middle 80% of its filled states, over all its element's atoms, and its marks are the means around their 10% and 90% points. Its count includes its share of the bonds, so a formally empty shell has one too.", "Energies are from the Fermi level, and states are counted down to −12 eV, or −17 for Zr 4d, Ga 4s and Ga 4p. A shell may have gaps between its marks, so its centre is a mean and needn't be a level. Weight in a distant band can pull a mark far out, and the centre too.", "Densities of states are of both spins, and are converged to about 5%, except beside narrow peaks and in dips. Those at the Fermi level are averaged over about 0.1 eV, so beside a steep edge they take in its tail.", "The rest of the states lies in shells that aren't named, such as most elements' outer s, or in no orbital, as between the atoms. Most metals' empty p shells aren't projected on, so their neighbours' counts and shares take in part of that weight.", "The remaining notes are on the crystal's structure and ground state.", "r²SCAN puts the magnetic metals Cr, Fe and Co too low in energy beside many of their compounds, so one that has been made can seem unstable, most of all where that element is among its competing phases.", "r²SCAN can give a metal moments that are too large, or that the real one lacks, and can choose the wrong order."], "values": {"filled_shells": {"Zr 4d": {"electrons_per_atom": 3.1, "centre_eV": -2.22, "lower_mark_eV": -4.8, "upper_mark_eV": -0.4}, "Co 3d": {"electrons_per_atom": 7.8, "centre_eV": -2.19, "lower_mark_eV": -3.6, "upper_mark_eV": -0.9}, "Ga 4s": {"electrons_per_atom": 1.2, "centre_eV": -7.21, "lower_mark_eV": -8.4, "upper_mark_eV": -3.0}, "Ga 4p": {"electrons_per_atom": 2.6, "centre_eV": -2.94, "lower_mark_eV": -5.1, "upper_mark_eV": -0.7}}, "states_at_the_fermi_level_per_eV_per_atom": 0.55, "mean_states_per_eV_per_atom_in_ranges_from_the_fermi_level": {"−1.5 to 0 eV": 0.94, "−0.3 to 0 eV": 0.57, "0 to 0.3 eV": 0.69, "0 to 1.5 eV": 0.89}, "shares_at_the_fermi_level_percent": {"Zr 4d": 51, "Co 3d": 28, "Ga 4p": 9, "Ga 4s": 1, "the rest": 10}, "states_at_the_fermi_level_per_eV_per_atom_of_its_element": {"Zr 4d": 0.7, "Co 3d": 0.38, "Ga 4s": 0.029, "Ga 4p": 0.25}}, "structure": {"cell": {"a": 8.872, "b": 5.014, "c": 7.438, "beta": 105.16}, "sites": [["Zr", "8f", 0.1453, 0.1609, 0.1447], ["Co", "8f", 0.1421, 0.354, 0.5057], ["Ga", "4e", 0, 0.6607, 0.25]], "relaxed_in": "r²SCAN", "starting_structure": "a calculated one from the Alexandria database"}, "ground_state": {"method": "r²SCAN", "program": "our DFT code", "energy_above_hull_meV_per_atom": 54, "magnetic_order": "antiferromagnetic"}, "notes_on_the_results": {"notes": ["Within 1.5 eV of the Fermi level the density of states, per eV and atom and averaged over about 0.1 eV, is highest (1.49) at the lower end of that range. Within 1.5 eV of the Fermi level it is lowest (0.52) at −0.10 eV."]}, "run_times": {"this_property": ["Our DFT code, r²SCAN single point with density of states (10 atoms, 320 k-points, 2,025-point k-mesh for the density of states, spin-polarised): 2.5 min on 16 vCPUs (AMD EPYC)."]}}